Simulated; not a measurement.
{"formula": "TlSr(CO3)2", "space_group": "C2/c", "property": "electric field gradients and quadrupole couplings", "method": {"name": "r²SCAN", "program": "dft", "known_error": "In our tests on 74 crystals, 83 quadrupole couplings of various elements lay typically 10% from the measured ones, and within 25% four times in five, though small ones can be far off."}, "notes": ["The gradients are for atoms at rest. Vzz is the tensor's principal value of largest size. A coupling is the size of eQVzz/h, for the isotope's tabulated quadrupole moment Q (Stone, IAEA, INDC(NDS)-0833, 2021). A site's number counts its element's sites in the structure's order.", "Spin–orbit coupling is left out, which can move the gradients at and beside Tl. In our tests it moved some heavy elements' by next to nothing, and Bi's in Bi₂Se₃ by over half.", "We haven't compared a gradient at Tl with measurement, so the known error doesn't cover it."], "caution": "Some of these results are doubtful; see the notes after them.", "values": {"sites": {"Tl": {"Vzz_1e21_V_per_m2": -9.43, "asymmetry": 0.38}, "Sr": {"Vzz_1e21_V_per_m2": -3.24, "asymmetry": 0.2, "isotope": "87Sr", "quadrupole_coupling_size_MHz": 23.9, "highest_NQR_line_MHz": 3.97}, "C": {"Vzz_1e21_V_per_m2": 2.84, "asymmetry": 0.28}, "O1": {"Vzz_1e21_V_per_m2": -12.6, "asymmetry": 0.83, "Vzz_axis": "at 89° to its shortest bond (to C)", "isotope": "17O", "quadrupole_coupling_size_MHz": 7.8, "highest_NQR_line_MHz": 2.12}, "O2": {"Vzz_1e21_V_per_m2": -11.6, "asymmetry": 0.94, "Vzz_axis": "at 88° to its shortest bond (to C)", "isotope": "17O", "quadrupole_coupling_size_MHz": 7.18, "highest_NQR_line_MHz": 1.92}, "O3": {"Vzz_1e21_V_per_m2": -11.4, "asymmetry": 0.94, "Vzz_axis": "at 86° to its shortest bond (to C)", "isotope": "17O", "quadrupole_coupling_size_MHz": 7.04, "highest_NQR_line_MHz": 1.88}}}, "structure": {"cell": {"a": 9.248, "b": 9.704, "c": 6.584, "beta": 110.22}, "sites": [["Tl", "4e", 0, 0.0919, 0.25], ["Sr", "4e", 0, 0.6334, 0.25], ["C", "8f", 0.2602, 0.1602, 0.7667], ["O", "8f", 0.1314, 0.4246, 0.1524], ["O", "8f", 0.1198, 0.1212, 0.6531], ["O", "8f", 0.279, 0.2912, 0.7983]], "relaxed_in": "r²SCAN", "starting_structure": "a calculated one from the Alexandria database"}, "ground_state": {"method": "r²SCAN", "program": "dft", "energy_above_hull_meV_per_atom": 79, "magnetic_order": "none"}, "notes_on_the_results": {"notes": ["By Löwdin's projections, O1's p orbital along the axis of Vzz holds 1.81 electrons, and the two across it 1.52 each on average; O2's p orbital along the axis of Vzz holds 1.79 electrons, and the two across it 1.51 each on average; O3's p orbital along the axis of Vzz holds 1.78 electrons, and the two across it 1.51 each on average. These counts move charge from anions to cations, so they compare only between sites with like neighbours, and to about 0.03 electron. In our tests such counts followed large changes of a gradient, but not always those of about 10%.", "At Tl, Sr and C, a coarser mesh of k-points may change the gradient by up to a quarter, or by 0.04 × 10²¹ V/m² where it is small.", "Where the asymmetry is near 1, Vzz's sign and axis say little.", "The remaining notes are on the crystal's structure and ground state.", "The crystal's relaxation moved far from the starting structure.", "The ground state's bands, in r²SCAN, touch or overlap only slightly, and that functional can close a real gap."]}, "run_times": {"this_property": ["r²SCAN single point with electric field gradients, 2 runs (20 atoms): 22 s (324 k-points) and 31 s (768 k-points) on 16 vCPUs (Intel Xeon).", "r²SCAN single point (20 atoms, 324 k-points): 28 s on 16 vCPUs (Intel Xeon).", "Together these used 22 vCPU-minutes."]}}